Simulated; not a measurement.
{"formula": "MoFe3", "space_group": "Fm-3m", "property": "Bader charges", "method": {"name": "r²SCAN, with Bader's analysis of the density", "program": "our DFT code", "known_error": "In our tests on over 100 crystals, our DFT code's and VASP's mean charges of an element differed by 0.01 e in the median, and by about 0.3 e at most, in perchlorates, where our DFT code's match a calculation with all the electrons."}, "notes": ["Sites are numbered by element in the order of the structure's list, and are given only where an element's atoms differ by 0.05 e or more.", "A Bader charge is not an oxidation state: in a salt it's usually smaller, and in an alloy it also counts how the atoms share the space.", "Our own script averages the atoms' charges, and gives any maximum of the density on a bond between two like atoms of a non-metal or metalloid to those atoms.", "Electrons between the atoms, as in an electride, count as an atom's unless the density has a maximum there.", "The remaining notes are on the crystal's structure and ground state.", "r²SCAN puts the magnetic metals Cr, Fe and Co too low in energy beside many of their compounds, so one that has been made can seem unstable, most of all where that element is among its competing phases.", "r²SCAN can give a metal moments that are too large, or that the real one lacks, and can choose the wrong order."], "structure": {"cell": {"a": 5.861}, "sites": [["Mo", "4a", 0, 0, 0], ["Fe", "4b", 0.5, 0.5, 0.5], ["Fe", "8c", 0.25, 0.25, 0.25]], "relaxed_in": "r²SCAN", "starting_structure": "a calculated one from the Open Quantum Materials Database"}, "values": {"mean_charges_e": {"Mo": 0.29, "Fe": -0.1}, "charges_of_unlike_sites_e": {"Fe1": 0.0, "Fe2": -0.14}, "mean_basin_volumes_Å3": {"Mo": 14.7, "Fe": 11.9}}, "ground_state": {"method": "r²SCAN", "program": "our DFT code", "energy_above_hull_meV_per_atom": 118, "magnetic_order": "ferrimagnetic"}, "run_times": {"this_property": ["Our DFT code, r²SCAN single point with Bader charges (4 atoms, 16×16×16 k-mesh, spin-polarised): 37 s on 4 vCPUs (AMD EPYC)."]}}